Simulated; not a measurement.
{"formula": "LiScO2", "space_group": "I4_1/amd", "property": "point defect", "of": {"defect": "Li on Sc's site"}, "method": {"name": "DD-RSH-CAM supercell at one k-point, with the atoms held where r²SCAN left them after a search in PBEsol, and corrected for its size", "program": "VASP 6.6.1, with our DFT code for the band gap and the permittivities, and pydefect 0.10.1 for the correction"}, "notes": ["Charges from +2 to −2 were calculated, in a supercell of 96 atoms whose images lie 10.0 Å apart. There, at one mean-value k-point, away from Γ, VASP relaxed 16 defect structures with PBEsol, and then, with r²SCAN, the best at each charge that the defect held. A relaxation stops, often at its first step in the second functional, once it is predicted to gain under 4 meV more in the first or 8 meV in the second, and that gain is counted. One that runs out of steps may have up to 50 meV left. The size correction (after Kumagai and Oba) uses a static permittivity of 17 to 35 by axis.", "This Li has no valence electron left to give once the defect's charge is −2, so at +2 the further holes are on the host's atoms. Only the nearest neighbours are listed, so longer bonds may be left out.", "In our tests on nine oxides of Zn, Cd or main-group metals, DD-RSH-CAM's gap was always wider than the measured one, by 0.7 eV on average. So this gap may be too wide, and levels may lie nearer one edge or both than is given.", "The remaining notes are on the crystal's structure and ground state.", "The gap in r²SCAN is typically 20 to 30% too narrow, by our tests."], "caution": "Some of these results are doubtful; see the notes after them.", "structure": {"origin_choice": 2, "cell": {"a": 4.18, "c": 9.277}, "sites": [["Li", "4a", 0, 0.75, 0.125], ["Sc", "4b", 0, 0.25, 0.375], ["O", "8e", 0, 0.25, 0.1461]], "relaxed_in": "r²SCAN", "starting_structure": "a calculated one from the Materials Project"}, "values": {"host_band_gap_eV": 7.45, "stable_charges": null, "transition_levels": [{"charges": "+2/+1", "above_valence_band_eV": 1.8, "below_conduction_band_eV": 5.65}, {"charges": "+1/-1", "above_valence_band_eV": null, "below_conduction_band_eV": null}, {"charges": "-1/-2", "above_valence_band_eV": 2.08, "below_conduction_band_eV": 5.37}]}, "ground_state": {"method": "r²SCAN", "program": "our DFT code", "energy_above_hull_meV_per_atom": 0, "magnetic_order": "none"}, "notes_on_the_results": {"notes": ["VASP then ran DD-RSH-CAM on six of the defect's structures and on the perfect cell, with the atoms held. Those are the states that were stable in r²SCAN or might become so, and the hybrid hasn't tested any other charge. The valence-band top is the perfect cell's highest level, moved by r²SCAN's step from its k-point to the true top, and the gap of 7.5 eV is DD-RSH-CAM's by our DFT code. DD-RSH-CAM's share of exact exchange falls from 100% at short range to 25% at long range, which is the inverse of the crystal's electronic permittivity, and is half way between at 0.3 Å.", "At a charge of 0 it was run only without spin, between two states that have spin. So a lower state there may have been missed, and the level that skips it isn't settled.", "As the Fermi level rises through the gap, the defect's charge seems to go from +2 to +1, then −1, then −2. (+2/+1) lies 1.80 eV above the valence-band top and 5.65 eV below the conduction-band bottom. (+1/−1) isn't settled, and came out 1.85 eV above the valence-band top and 5.60 eV below the conduction-band bottom. It takes more than one electron at once (negative U), and there the charge 0 lies 0.34 eV higher. (−1/−2) lies 2.08 eV above the valence-band top and 5.37 eV below the conduction-band bottom.", "Counting from the valence-band top, the study from r²SCAN's energies, in HSE06's gap of 5.8 eV, has (+2/−1) unsettled at 0.71 eV; (−1/−2) at 1.33 eV. That puts (−1/−2) 4.43 eV below HSE06's conduction-band bottom. That study's energy at a charge of −1 isn't plain r²SCAN's, whose self-interaction tends to spread a carrier. The trapped hole's energy is taken from its orbital, as calculated in the same structure without that carrier.", "At a charge of −2, it has 6 O at 2.15 to 2.24 Å, where Sc had 6 O at 2.11 Å. At a charge of −1, with one unpaired electron and 80% of the atoms' spin on one O, it has 6 O at 2.05 to 2.32 Å, where Sc had 6 O at 2.11 Å. At a charge of +1, with one unpaired electron and 63% of the atoms' spin on one O, it has 5 O at 1.85 to 2.21 Å, where Sc had 6 O at 2.11 Å (of which 1 O is now 2.60 Å away), and lies 0.6 Å off the site, and one O atom has moved 1.5 Å off its site, and two O have formed a bond of 1.38 Å. At a charge of +2, it has 4 O at 1.84 to 1.94 Å, where Sc had 6 O at 2.11 Å (of which 2 O are now 2.39 to 2.42 Å away), and lies 0.7 Å off the site, and one O atom has moved 1.6 Å towards the defect's site, and two O have formed a bond of 1.48 Å.", "At a charge of +1, DD-RSH-CAM leaves a force of 1.8 eV/Å, net of any in the perfect cell, on an atom, so that state might gain up to some tenths of an eV by relaxing. With self-interaction taken out, the study in r²SCAN traps a hole 1.33 eV from the valence-band top, at a charge of −1. Methods can differ by half an eV or more on such a carrier, even on one structure.", "The remaining notes are on the crystal's structure and ground state.", "Learned potentials relaxed some other structures of this formula and put them higher, and DFT didn't calculate them, so one may still be lower."], "on_the_method": {"known_error": "This sort of defect wasn't checked systematically, but donors' levels deeper than 0.1 eV were 0.4 eV from measured ones on average, and anion vacancies' 0.2 eV."}}, "run_times": {"this_property": ["Our DFT code, r²SCAN DFPT permittivity and Born charges with their ground state (8 atoms, 128 k-points, further k-points of its own for the field's response): 12 s on 4 vCPUs (Intel Xeon Platinum 8259CL).", "Our DFT code, RPA@r²SCAN dielectric matrix at one q-point with its ground state (8 atoms, 9 k-points, 728 empty bands, 150 eV screening cutoff): 11 s on 4 vCPUs (Intel Xeon).", "Our DFT code, DD-RSH-CAM single point (8 atoms, 75 k-points): 11 s on 16 vCPUs (Intel Xeon).", "Our DFT code, DD-RSH-CAM's screened stand-in single point with band energies (8 atoms, 75 k-points, bands at 2 k-points): 22 s on 16 vCPUs (Intel Xeon).", "Our DFT code, r²SCAN single point (8 atoms, 128 k-points): 4 s on 4 vCPUs (Intel Xeon 6975P-C).", "Our DFT code, HSE06 single point with band energies (8 atoms, 75 k-points, bands at 2 k-points): 14 s on 16 vCPUs (Intel Xeon).", "Our DFT code, r²SCAN single point with band energies (8 atoms, 245 k-points, bands at 4 k-points): 10 s on 4 vCPUs (Intel Xeon).", "Our DFT code, r²SCAN DFPT Γ-point phonons, permittivity and Born charges with their ground state (8 atoms, 128 k-points, further k-points of its own for the field's response): 22 s on 4 vCPUs (AMD EPYC).", "pydefect, finite-size charge corrections, 28 runs: 2 to 11 s each on 4 vCPUs, summing to 99 s.", "Its runs, timed or not, include those on the perfect crystal, and the semilocal search for the defect's structures."]}}